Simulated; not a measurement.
{"formula": "C17H15NNiO5S", "space_group": "P-1", "property": "orbital make-up of the electronic states", "method": {"name": "r²SCAN+rVV10, with Löwdin's projections of the states", "program": "our DFT code", "known_error": "In our tests on 61 crystals, our DFT code and VASP agreed within 0.05 eV on a centre and 1 point on a share nine times in ten, but another choice of orbitals often changes a share by 10 to 60% of itself, and typically moves a centre by 0.1 eV, or by 0.3 for an early metal's d and 0.7 for a metal's p."}, "notes": ["Our DFT code projects the states on free atoms' orbitals, made orthogonal by Löwdin's method, and our own script averages over energy, so counts and shares are approximate.", "A shell's centre is the mean energy of the middle 80% of its filled states, over all its element's atoms, and its marks are the means around their 10% and 90% points. Its count includes its share of the bonds, so a formally empty shell has one too.", "What a shell has below the lowest energy that is counted, as in the 2s bands of N, O and F, is left out, so its count can be short.", "Energies are from the valence-band top, and states are counted down to −12 eV. A shell may have gaps between its marks, so its centre is a mean and needn't be a level. Weight in a distant band can pull a mark far out, and the centre too.", "The shares of the highest filled and the lowest empty state are means over any states that are degenerate with them. Those within 0.3 eV can differ, since a flatter band nearby can outweigh that state.", "The rest of the states lies in shells that aren't named, such as most elements' outer s, or in no orbital, as between the atoms. Most metals' empty p shells aren't projected on, so their neighbours' counts and shares take in part of that weight.", "The remaining notes are on the crystal's structure and ground state.", "Without a U, the gap in r²SCAN+rVV10 of a compound with moments on an open d shell can be several times too narrow.", "r²SCAN+rVV10 can choose the wrong magnetic order, or give one to a crystal that really has none."], "values": {"filled_shells": {"N 2p": {"electrons_per_atom": 2.9, "centre_eV": -5.18, "lower_mark_eV": -8.4, "upper_mark_eV": -1.3}, "H 1s": {"electrons_per_atom": 0.7, "centre_eV": -6.02, "lower_mark_eV": -9.8, "upper_mark_eV": -3.3}, "Ni 3d": {"electrons_per_atom": 8.3, "centre_eV": -1.82, "lower_mark_eV": -4.6, "upper_mark_eV": -0.4}, "C 2p": {"electrons_per_atom": 2.7, "centre_eV": -5.4, "lower_mark_eV": -9.7, "upper_mark_eV": -1.7}, "O 2p": {"electrons_per_atom": 4.7, "centre_eV": -4.19, "lower_mark_eV": -8.0, "upper_mark_eV": -1.3}, "S 3p": {"electrons_per_atom": 3.9, "centre_eV": -2.96, "lower_mark_eV": -7.3, "upper_mark_eV": -0.2}}, "shares_within_0.3_eV_of_the_valence_band_top_percent": {"S 3p": 31, "C 2p": 27, "O 2p": 22, "Ni 3d": 18, "the rest": 3}, "shares_within_0.3_eV_of_the_conduction_band_bottom_percent": {"Ni 3d": 76, "O 2p": 12, "C 2p": 2, "H 1s": 1, "the rest": 9}, "shares_of_the_highest_filled_state_percent": {"O 2p": 43, "Ni 3d": 31, "C 2p": 13, "S 3p": 10, "the rest": 3}, "shares_of_the_lowest_empty_state_percent": {"Ni 3d": 76, "O 2p": 12, "C 2p": 2, "the rest": 9}}, "structure": {"cell": {"a": 8.46, "b": 9.79, "c": 10.606, "alpha": 72.25, "beta": 82.23, "gamma": 72.42}, "sites": [["N", "2i", 0.089, 0.1809, 0.3843], ["H", "2i", 0.0294, 0.6233, 0.5689], ["H", "2i", 0.0458, 0.9566, 0.6365], ["H", "2i", 0.0235, 0.6524, 0.8583], ["H", "2i", 0.0726, 0.9699, 0.905], ["H", "2i", 0.1215, 0.2321, 0.9687], ["H", "2i", 0.111, 0.0708, 0.2383], ["H", "2i", 0.1678, 0.9528, 0.3992], ["H", "2i", 0.2363, 0.2841, 0.444], ["H", "2i", 0.3056, 0.4777, 0.8898], ["H", "2i", 0.3182, 0.7761, 1.0077], ["H", "2i", 0.3184, 0.0878, 0.472], ["H", "2i", 0.3247, 0.209, 0.3095], ["H", "2i", 0.373, 0.9514, 0.222], ["H", "2i", 0.4363, 0.4166, 0.1063], ["H", "2i", 0.4012, 0.1852, 0.0549], ["Ni", "2i", 0.3814, 0.582, 0.5472], ["C", "2i", -0.0019, 0.3076, 0.9525], ["C", "2i", 0.0481, 0.7161, 0.5964], ["C", "2i", 0.0749, 0.662, 0.1675], ["C", "2i", 0.0845, 0.6271, 0.9495], ["C", "2i", 0.0802, 0.0539, 0.3445], ["C", "2i", 0.1947, 0.9878, 0.88], ["C", "2i", 0.2094, 0.1216, 0.7894], ["C", "2i", 0.2345, 0.5595, 0.1875], ["C", "2i", 0.2417, 0.5267, -0.0319], ["C", "2i", 0.2516, 0.1913, 0.4031], ["C", "2i", 0.3136, 0.493, 0.0874], ["C", "2i", 0.3331, 0.8781, 0.9368], ["C", "2i", 0.3293, 0.5256, 0.3065], ["C", "2i", 0.3678, 0.1424, 0.7519], ["C", "2i", 0.4017, 0.2795, 0.6557], ["C", "2i", 0.4899, 0.8996, 0.9007], ["C", "2i", 0.5063, 0.0297, 0.8079], ["O", "2i", 0.19, 0.7237, 0.608], ["O", "2i", 0.258, 0.5845, 0.3979], ["O", "2i", 0.31, 0.4054, 0.6626], ["O", "2i", 0.4733, 0.7428, 0.4233], ["O", "2i", 0.4761, 0.442, 0.3092], ["S", "2i", 0.0274, 0.2484, 0.7106]], "relaxed_in": "r²SCAN+rVV10", "starting_structure": "a measured one from the Crystallography Open Database"}, "ground_state": {"method": "r²SCAN+rVV10", "program": "our DFT code", "energy_above_hull_meV_per_atom": 205, "magnetic_order": "antiferromagnetic"}, "notes_on_the_results": {"notes": ["The remaining notes are on the crystal's structure and ground state.", "Its volume ends 8% smaller and its cell's b ends 7% shorter than in the measured structure from which it began. The calculation leaves out thermal and zero-point expansion."]}, "run_times": {"this_property": ["Our DFT code, r²SCAN+rVV10 single point with density of states (80 atoms, 3×3×3 k-mesh, 294-point k-mesh for the density of states, spin-polarised): 21 min on 16 vCPUs (AMD EPYC)."]}}